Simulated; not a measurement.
{"series": "Ions by the loss of Br from MBr2, in the gas", "what_changes": "the central atom, M", "about": "These values are gathered from the members' own records, and the series may have further members that aren't given here. A pair of members is compared in the methods that have both. The methods disagree on it if two put it in opposite orders, each by more than any stated margin, and it's otherwise too close to tell if one is within that margin. Signs are counted likewise. A percentage is null where the mean size is within the margin. Agreement between methods doesn't show that they're right.", "quantities": [{"quantity": "the threshold at 0 K of dissociative attachment, with the electron on what is lost, in eV", "methods_and_checks": ["A threshold is the least energy that an electron has to bring for the parts at rest, with no barrier or resonance calculated, and a negative one means that the step gives out energy. Single points in PySCF, in a triple-zeta basis with diffuse functions (quadruple zeta for CCSD(T)), on ωB97X-D3(BJ) structures, with a shared spin–orbit shift and, unless the value is vertical, zero-point energy. A member may never have been made. Each ion has the lowest form that any start reached. Other isomers weren't searched for, and may lie lower. Thresholds of attachment aren't checked against measurements."], "members": [{"member": "e⁻ + BeBr2 → BeBr + Br⁻", "ωB97M-V": 1.63, "PBE0-D3(BJ)": 1.46, "r²SCAN-D4": 1.41, "B2GP-PLYP-D3(BJ)": 1.49, "CCSD(T)": 1.57}, {"member": "e⁻ + MgBr2 → MgBr + Br⁻", "ωB97M-V": 0.86, "PBE0-D3(BJ)": 0.74, "r²SCAN-D4": 0.75, "B2GP-PLYP-D3(BJ)": 0.8, "CCSD(T)": 0.84}, {"member": "e⁻ + CaBr2 → CaBr + Br⁻", "ωB97M-V": 1.14, "PBE0-D3(BJ)": 1.03, "r²SCAN-D4": 1.1, "B2GP-PLYP-D3(BJ)": 1.01, "CCSD(T)": 1.12}, {"member": "e⁻ + SrBr2 → SrBr + Br⁻", "ωB97M-V": 1.1, "PBE0-D3(BJ)": 0.98, "r²SCAN-D4": 1.04, "B2GP-PLYP-D3(BJ)": 0.98, "CCSD(T)": 1.02}, {"member": "e⁻ + YBr2 → YBr + Br⁻", "ωB97M-V": 0.94, "PBE0-D3(BJ)": 1.24, "r²SCAN-D4": 1.46, "B2GP-PLYP-D3(BJ)": 1.14, "CCSD(T)": 0.92}, {"member": "e⁻ + LaBr2 → LaBr + Br⁻", "note": "The methods disagree on the spin of LaBr: the triplet is lower in r²SCAN-D4, by up to 0.03 eV. The relaxed LaBr is taken as the singlet in every method. In ωB97M-V, LaBr is a mixture of spins (⟨S²⟩ is 0.35, against 0.00 for a pure singlet), and no energy is corrected for that.", "ωB97M-V": 1.23, "PBE0-D3(BJ)": 1.31, "r²SCAN-D4": 1.27, "B2GP-PLYP-D3(BJ)": 1.43, "CCSD(T)": 1.22}, {"member": "e⁻ + LuBr2 → LuBr + Br⁻", "ωB97M-V": 0.41, "PBE0-D3(BJ)": 0.68, "r²SCAN-D4": 0.93, "B2GP-PLYP-D3(BJ)": 0.52, "CCSD(T)": 0.46}, {"member": "e⁻ + TiBr2 → TiBr + Br⁻", "ωB97M-V": 1.06, "PBE0-D3(BJ)": 1.05, "r²SCAN-D4": 1.04, "B2GP-PLYP-D3(BJ)": 1.2, "CCSD(T)": 1.24}, {"member": "e⁻ + ZrBr2 → ZrBr + Br⁻", "note": "The doublet of ZrBr lies too close to its quartet to be sure of its spin.", "ωB97M-V": 1.38, "PBE0-D3(BJ)": 1.35, "r²SCAN-D4": 1.32, "B2GP-PLYP-D3(BJ)": 1.57, "CCSD(T)": 1.52}, {"member": "e⁻ + HfBr2 → HfBr + Br⁻", "note": "In ωB97M-V, HfBr2 is a mixture of spins (⟨S²⟩ is 0.19, against 0.00 for a pure singlet), and no energy is corrected for that. In the reference determinant of B2GP-PLYP-D3(BJ), HfBr is a mixture of spins (⟨S²⟩ is 0.94, against 0.75 for a pure doublet), which makes B2GP-PLYP-D3(BJ) less sure.", "ωB97M-V": 1.3, "PBE0-D3(BJ)": 1.36, "r²SCAN-D4": 1.45, "B2GP-PLYP-D3(BJ)": 1.41, "CCSD(T)": 1.24}, {"member": "e⁻ + VBr2 → VBr + Br⁻", "ωB97M-V": 0.75, "PBE0-D3(BJ)": 0.79, "r²SCAN-D4": 0.8, "B2GP-PLYP-D3(BJ)": 0.91, "CCSD(T)": 1.01}, {"member": "e⁻ + NbBr2 → NbBr + Br⁻", "ωB97M-V": 1.0, "PBE0-D3(BJ)": 1.03, "r²SCAN-D4": 1.01, "B2GP-PLYP-D3(BJ)": 1.22, "CCSD(T)": 1.18}, {"member": "e⁻ + TaBr2 → TaBr + Br⁻", "note": "The methods disagree on the spin of TaBr: the quintet is lower in PBE0-D3(BJ) and r²SCAN-D4, by up to 0.28 eV. The relaxed TaBr is taken as the triplet in every method. The methods disagree on the spin of TaBr: the singlet is lower in r²SCAN-D4, by up to 0.02 eV. The relaxed TaBr is taken as the triplet in every method. Its own record has more doubts.", "ωB97M-V": 0.97, "PBE0-D3(BJ)": 1.39, "r²SCAN-D4": 1.5, "B2GP-PLYP-D3(BJ)": 1.32, "CCSD(T)": 1.11}, {"member": "e⁻ + CrBr2 → CrBr + Br⁻", "ωB97M-V": -0.14, "PBE0-D3(BJ)": -0.12, "r²SCAN-D4": -0.08, "B2GP-PLYP-D3(BJ)": -0.13, "CCSD(T)": 0.02}, {"member": "e⁻ + MoBr2 → MoBr + Br⁻", "ωB97M-V": -0.01, "PBE0-D3(BJ)": 0.02, "r²SCAN-D4": 0.04, "B2GP-PLYP-D3(BJ)": 0.12, "CCSD(T)": 0.02}, {"member": "e⁻ + WBr2 → WBr + Br⁻", "ωB97M-V": 0.62, "PBE0-D3(BJ)": 0.62, "r²SCAN-D4": 0.62, "B2GP-PLYP-D3(BJ)": 0.77, "CCSD(T)": 0.6}, {"member": "e⁻ + MnBr2 → MnBr + Br⁻", "ωB97M-V": 0.71, "PBE0-D3(BJ)": 0.64, "r²SCAN-D4": 0.61, "B2GP-PLYP-D3(BJ)": 0.67, "CCSD(T)": 0.64}, {"member": "e⁻ + ReBr2 → ReBr + Br⁻", "note": "The methods disagree on the spin of ReBr: the quintet is lower in ωB97M-V, by up to 0.07 eV. The relaxed ReBr is taken as the septet in every method.", "ωB97M-V": 0.8, "PBE0-D3(BJ)": 0.86, "r²SCAN-D4": 0.83, "B2GP-PLYP-D3(BJ)": 0.93, "CCSD(T)": 0.7}, {"member": "e⁻ + FeBr2 → FeBr + Br⁻", "note": "The methods disagree on the spin of FeBr: the quartet is lower in ωB97M-V, by up to 0.17 eV. The relaxed FeBr is taken as the sextet in every method.", "ωB97M-V": 0.89, "PBE0-D3(BJ)": 0.79, "r²SCAN-D4": 0.82, "B2GP-PLYP-D3(BJ)": 0.79, "CCSD(T)": 0.81}, {"member": "e⁻ + RuBr2 → RuBr + Br⁻", "ωB97M-V": -0.14, "PBE0-D3(BJ)": 0.12, "r²SCAN-D4": 0.29, "B2GP-PLYP-D3(BJ)": 0.07, "CCSD(T)": 0.14}, {"member": "e⁻ + OsBr2 → OsBr + Br⁻", "note": "The spin–orbit shift, which is only rough for a transition metal's ions, is 0.47 eV for this value.", "ωB97M-V": 0.33, "PBE0-D3(BJ)": 0.32, "r²SCAN-D4": 0.1, "B2GP-PLYP-D3(BJ)": 0.32, "CCSD(T)": 0.3}, {"member": "e⁻ + CoBr2 → CoBr + Br⁻", "note": "In the reference determinant of B2GP-PLYP-D3(BJ), CoBr is a mixture of spins (⟨S²⟩ is 2.90, against 2.00 for a pure triplet), which makes B2GP-PLYP-D3(BJ) less sure. In B2GP-PLYP-D3(BJ), CoBr slid away from the electronic state that it started in.", "ωB97M-V": 0.21, "PBE0-D3(BJ)": 0.38, "r²SCAN-D4": 0.42, "B2GP-PLYP-D3(BJ)": 0.81, "CCSD(T)": 0.44}, {"member": "e⁻ + RhBr2 → RhBr + Br⁻", "ωB97M-V": -0.85, "PBE0-D3(BJ)": -0.59, "r²SCAN-D4": -0.38, "B2GP-PLYP-D3(BJ)": -0.81, "CCSD(T)": -0.69}, {"member": "e⁻ + IrBr2 → IrBr + Br⁻", "ωB97M-V": 0.04, "PBE0-D3(BJ)": 0.23, "r²SCAN-D4": 0.35, "B2GP-PLYP-D3(BJ)": 0.15, "CCSD(T)": 0.15}, {"member": "e⁻ + NiBr2 → NiBr + Br⁻", "ωB97M-V": -0.22, "PBE0-D3(BJ)": 0.02, "r²SCAN-D4": 0.39, "B2GP-PLYP-D3(BJ)": -0.6, "CCSD(T)": -0.07}, {"member": "e⁻ + PdBr2 → PdBr + Br⁻", "ωB97M-V": -1.66, "PBE0-D3(BJ)": -1.41, "r²SCAN-D4": -1.14, "B2GP-PLYP-D3(BJ)": -1.27, "CCSD(T)": -1.34}, {"member": "e⁻ + PtBr2 → PtBr + Br⁻", "ωB97M-V": -0.48, "PBE0-D3(BJ)": -0.07, "r²SCAN-D4": 0.36, "B2GP-PLYP-D3(BJ)": -0.18, "CCSD(T)": -0.18}, {"member": "e⁻ + CuBr2 → CuBr + Br⁻", "note": "The double hybrid lies 0.67 eV outside the other functionals' range for this value. Either side may be wrong, as where one determinant describes a species badly.", "ωB97M-V": -1.26, "PBE0-D3(BJ)": -0.94, "r²SCAN-D4": -0.53, "B2GP-PLYP-D3(BJ)": -1.93, "CCSD(T)": -1.28}, {"member": "e⁻ + AuBr2 → AuBr + Br⁻", "note": "The spin–orbit shift, which is only rough for a transition metal's ions, is 0.32 eV for this value.", "ωB97M-V": -1.3, "PBE0-D3(BJ)": -0.92, "r²SCAN-D4": -0.64, "B2GP-PLYP-D3(BJ)": -1.04, "CCSD(T)": -1.22}, {"member": "e⁻ + ZnBr2 → ZnBr + Br⁻", "ωB97M-V": 0.54, "PBE0-D3(BJ)": 0.52, "r²SCAN-D4": 0.5, "B2GP-PLYP-D3(BJ)": 0.54, "CCSD(T)": 0.64}, {"member": "e⁻ + CdBr2 → CdBr + Br⁻", "ωB97M-V": 0.19, "PBE0-D3(BJ)": 0.13, "r²SCAN-D4": 0.08, "B2GP-PLYP-D3(BJ)": 0.13, "CCSD(T)": 0.13}, {"member": "e⁻ + BBr2 → BBr + Br⁻", "ωB97M-V": -0.61, "PBE0-D3(BJ)": -0.17, "r²SCAN-D4": -0.1, "B2GP-PLYP-D3(BJ)": -0.37, "CCSD(T)": -0.64}, {"member": "e⁻ + AlBr2 → AlBr + Br⁻", "ωB97M-V": -1.1, "PBE0-D3(BJ)": -0.77, "r²SCAN-D4": -0.61, "B2GP-PLYP-D3(BJ)": -0.87, "CCSD(T)": -0.96}, {"member": "e⁻ + GaBr2 → GaBr + Br⁻", "ωB97M-V": -1.8, "PBE0-D3(BJ)": -1.6, "r²SCAN-D4": -1.53, "B2GP-PLYP-D3(BJ)": -1.67, "CCSD(T)": -1.79}, {"member": "e⁻ + InBr2 → InBr + Br⁻", "ωB97M-V": -1.85, "PBE0-D3(BJ)": -1.72, "r²SCAN-D4": -1.66, "B2GP-PLYP-D3(BJ)": -1.85, "CCSD(T)": -1.91}, {"member": "e⁻ + CBr2 → CBr + Br⁻", "ωB97M-V": -0.6, "PBE0-D3(BJ)": -0.51, "r²SCAN-D4": -0.55, "B2GP-PLYP-D3(BJ)": -0.61, "CCSD(T)": -0.62}, {"member": "e⁻ + SiBr2 → SiBr + Br⁻", "ωB97M-V": 0.47, "PBE0-D3(BJ)": 0.43, "r²SCAN-D4": 0.4, "B2GP-PLYP-D3(BJ)": 0.42, "CCSD(T)": 0.36}, {"member": "e⁻ + GeBr2 → GeBr + Br⁻", "ωB97M-V": 0.11, "PBE0-D3(BJ)": 0.2, "r²SCAN-D4": 0.19, "B2GP-PLYP-D3(BJ)": 0.2, "CCSD(T)": 0.1}, {"member": "e⁻ + SnBr2 → SnBr + Br⁻", "ωB97M-V": 0.01, "PBE0-D3(BJ)": 0.1, "r²SCAN-D4": 0.09, "B2GP-PLYP-D3(BJ)": 0.13, "CCSD(T)": 0.03}, {"member": "e⁻ + PbBr2 → PbBr + Br⁻", "ωB97M-V": -0.45, "PBE0-D3(BJ)": -0.33, "r²SCAN-D4": -0.34, "B2GP-PLYP-D3(BJ)": -0.31, "CCSD(T)": -0.41}, {"member": "e⁻ + NBr2 → NBr + Br⁻", "ωB97M-V": -1.74, "PBE0-D3(BJ)": -1.65, "r²SCAN-D4": -1.69, "B2GP-PLYP-D3(BJ)": -1.72, "CCSD(T)": -1.74}, {"member": "e⁻ + PBr2 → PBr + Br⁻", "ωB97M-V": -0.57, "PBE0-D3(BJ)": -0.51, "r²SCAN-D4": -0.55, "B2GP-PLYP-D3(BJ)": -0.61, "CCSD(T)": -0.69}, {"member": "e⁻ + AsBr2 → AsBr + Br⁻", "ωB97M-V": -0.71, "PBE0-D3(BJ)": -0.59, "r²SCAN-D4": -0.62, "B2GP-PLYP-D3(BJ)": -0.67, "CCSD(T)": -0.77}, {"member": "e⁻ + SbBr2 → SbBr + Br⁻", "ωB97M-V": -0.64, "PBE0-D3(BJ)": -0.54, "r²SCAN-D4": -0.58, "B2GP-PLYP-D3(BJ)": -0.58, "CCSD(T)": -0.69}, {"member": "e⁻ + BiBr2 → BiBr + Br⁻", "ωB97M-V": -1.04, "PBE0-D3(BJ)": -0.93, "r²SCAN-D4": -0.97, "B2GP-PLYP-D3(BJ)": -0.96, "CCSD(T)": -1.11}, {"member": "e⁻ + OBr2 → BrO + Br⁻", "ωB97M-V": -2.0, "PBE0-D3(BJ)": -2.06, "r²SCAN-D4": -2.13, "B2GP-PLYP-D3(BJ)": -1.92, "CCSD(T)": -1.96}, {"member": "e⁻ + SBr2 → SBr + Br⁻", "ωB97M-V": -1.21, "PBE0-D3(BJ)": -1.16, "r²SCAN-D4": -1.23, "B2GP-PLYP-D3(BJ)": -1.24, "CCSD(T)": -1.25}, {"member": "e⁻ + SeBr2 → SeBr + Br⁻", "ωB97M-V": -1.34, "PBE0-D3(BJ)": -1.21, "r²SCAN-D4": -1.27, "B2GP-PLYP-D3(BJ)": -1.28, "CCSD(T)": -1.32}, {"member": "e⁻ + TeBr2 → TeBr + Br⁻", "ωB97M-V": -1.3, "PBE0-D3(BJ)": -1.17, "r²SCAN-D4": -1.23, "B2GP-PLYP-D3(BJ)": -1.22, "CCSD(T)": -1.27}], "agreement": {"margin": 0.05, "all methods": {"on_each_member's_sign": {"agree": 42, "disagree": 3, "too_close_to_tell": 4}, "on_each_pair's_order": {"agree": 1015, "disagree": 88, "too_close_to_tell": 73}}, "PBE0-D3(BJ) against ωB97M-V": {"on_each_member's_sign": {"agree": 44, "disagree": 1, "too_close_to_tell": 4}, "on_each_pair's_order": {"agree": 1099, "disagree": 21, "too_close_to_tell": 56}, "mean_difference": 0.105, "mean_absolute_difference_as_percent_of_the_mean_size": 16.8, "mean_absolute_difference_in_changes_between_members_as_percent_of_their_mean_size": 15.0}, "r²SCAN-D4 against ωB97M-V": {"on_each_member's_sign": {"agree": 43, "disagree": 3, "too_close_to_tell": 3}, "on_each_pair's_order": {"agree": 1051, "disagree": 62, "too_close_to_tell": 63}, "mean_difference": 0.157, "mean_absolute_difference_as_percent_of_the_mean_size": 24.5, "mean_absolute_difference_in_changes_between_members_as_percent_of_their_mean_size": 24.6}, "B2GP-PLYP-D3(BJ) against ωB97M-V": {"on_each_member's_sign": {"agree": 45, "disagree": 1, "too_close_to_tell": 3}, "on_each_pair's_order": {"agree": 1093, "disagree": 31, "too_close_to_tell": 52}, "mean_difference": 0.0722, "mean_absolute_difference_as_percent_of_the_mean_size": 17.3, "mean_absolute_difference_in_changes_between_members_as_percent_of_their_mean_size": 16.9}, "CCSD(T) against ωB97M-V": {"on_each_member's_sign": {"agree": 44, "disagree": 1, "too_close_to_tell": 4}, "on_each_pair's_order": {"agree": 1107, "disagree": 14, "too_close_to_tell": 55}, "mean_difference": 0.0398, "mean_absolute_difference_as_percent_of_the_mean_size": 10.5, "mean_absolute_difference_in_changes_between_members_as_percent_of_their_mean_size": 10.9}}}, {"quantity": "the threshold at 0 K of dissociative ionisation, in eV", "methods_and_checks": ["A threshold is the least energy that an electron has to bring for the parts at rest, with no barrier or resonance calculated, and a negative one means that the step gives out energy. Single points in PySCF, in a triple-zeta basis with diffuse functions (quadruple zeta for CCSD(T)), on ωB97X-D3(BJ) structures, with a shared spin–orbit shift and, unless the value is vertical, zero-point energy. A member may never have been made. Each ion has the lowest form that any start reached. Other isomers weren't searched for, and may lie lower. The check that follows covers only the members that are marked as within it. On 16 measured thresholds of dissociative ionisation (of halomethanes, three hydrides and three carbonyls), ωB97M-V is off by a mean of 0.25 eV (2.1%), which passes the limit of 3% that was set beforehand, as do its trends."], "members": [{"member": "e⁻ + BeBr2 → BeBr⁺ + Br + 2 e⁻", "ωB97M-V": 13.22, "PBE0-D3(BJ)": 13.35, "r²SCAN-D4": 13.36, "B2GP-PLYP-D3(BJ)": 13.26, "CCSD(T)": 13.35}, {"member": "e⁻ + MgBr2 → MgBr⁺ + Br + 2 e⁻", "ωB97M-V": 11.62, "PBE0-D3(BJ)": 11.71, "r²SCAN-D4": 11.78, "B2GP-PLYP-D3(BJ)": 11.68, "CCSD(T)": 11.71}, {"member": "e⁻ + CaBr2 → CaBr⁺ + Br + 2 e⁻", "ωB97M-V": 10.27, "PBE0-D3(BJ)": 10.29, "r²SCAN-D4": 10.31, "B2GP-PLYP-D3(BJ)": 10.29, "CCSD(T)": 10.41}, {"member": "e⁻ + SrBr2 → SrBr⁺ + Br + 2 e⁻", "ωB97M-V": 9.85, "PBE0-D3(BJ)": 9.85, "r²SCAN-D4": 9.88, "B2GP-PLYP-D3(BJ)": 9.84, "CCSD(T)": 9.91}, {"member": "e⁻ + YBr2 → YBr⁺ + Br + 2 e⁻", "ωB97M-V": 10.73, "PBE0-D3(BJ)": 10.82, "r²SCAN-D4": 10.91, "B2GP-PLYP-D3(BJ)": 10.84, "CCSD(T)": 10.8}, {"member": "e⁻ + LaBr2 → LaBr⁺ + Br + 2 e⁻", "ωB97M-V": 10.08, "PBE0-D3(BJ)": 10.23, "r²SCAN-D4": 10.31, "B2GP-PLYP-D3(BJ)": 10.35, "CCSD(T)": 10.22}, {"member": "e⁻ + LuBr2 → LuBr⁺ + Br + 2 e⁻", "ωB97M-V": 10.83, "PBE0-D3(BJ)": 10.85, "r²SCAN-D4": 11.01, "B2GP-PLYP-D3(BJ)": 10.73, "CCSD(T)": 10.81}, {"member": "e⁻ + TiBr2 → TiBr⁺ + Br + 2 e⁻", "note": "In r²SCAN-D4, TiBr⁺ slid away from the electronic state that it started in.", "ωB97M-V": 11.19, "PBE0-D3(BJ)": 11.34, "r²SCAN-D4": 11.4, "B2GP-PLYP-D3(BJ)": 11.37, "CCSD(T)": 11.48}, {"member": "e⁻ + ZrBr2 → ZrBr⁺ + Br + 2 e⁻", "ωB97M-V": 11.11, "PBE0-D3(BJ)": 11.19, "r²SCAN-D4": 11.26, "B2GP-PLYP-D3(BJ)": 11.23, "CCSD(T)": 11.23}, {"member": "e⁻ + HfBr2 → HfBr⁺ + Br + 2 e⁻", "note": "In ωB97M-V, HfBr2 is a mixture of spins (⟨S²⟩ is 0.19, against 0.00 for a pure singlet), and no energy is corrected for that. In ωB97M-V, HfBr⁺ is a mixture of spins (⟨S²⟩ is 0.40, against 0.00 for a pure singlet), and no energy is corrected for that.", "ωB97M-V": 11.45, "PBE0-D3(BJ)": 11.46, "r²SCAN-D4": 11.53, "B2GP-PLYP-D3(BJ)": 11.53, "CCSD(T)": 11.51}, {"member": "e⁻ + VBr2 → VBr⁺ + Br + 2 e⁻", "note": "In r²SCAN-D4, VBr⁺ slid away from the electronic state that it started in.", "ωB97M-V": 11.36, "PBE0-D3(BJ)": 11.5, "r²SCAN-D4": 11.53, "B2GP-PLYP-D3(BJ)": 11.46, "CCSD(T)": 11.62}, {"member": "e⁻ + NbBr2 → NbBr⁺ + Br + 2 e⁻", "ωB97M-V": 11.36, "PBE0-D3(BJ)": 11.47, "r²SCAN-D4": 11.56, "B2GP-PLYP-D3(BJ)": 11.49, "CCSD(T)": 11.52}, {"member": "e⁻ + TaBr2 → TaBr⁺ + Br + 2 e⁻", "note": "The doublet of TaBr2 lies too close to its quartet to be sure of its spin.", "ωB97M-V": 11.71, "PBE0-D3(BJ)": 11.81, "r²SCAN-D4": 11.87, "B2GP-PLYP-D3(BJ)": 11.85, "CCSD(T)": 11.82}, {"member": "e⁻ + CrBr2 → CrBr⁺ + Br + 2 e⁻", "note": "In r²SCAN-D4, CrBr⁺ slid away from the electronic state that it started in.", "ωB97M-V": 11.25, "PBE0-D3(BJ)": 11.42, "r²SCAN-D4": 11.51, "B2GP-PLYP-D3(BJ)": 11.34, "CCSD(T)": 11.46}, {"member": "e⁻ + MoBr2 → MoBr⁺ + Br + 2 e⁻", "ωB97M-V": 11.17, "PBE0-D3(BJ)": 11.37, "r²SCAN-D4": 11.6, "B2GP-PLYP-D3(BJ)": 11.34, "CCSD(T)": 11.38}, {"member": "e⁻ + WBr2 → WBr⁺ + Br + 2 e⁻", "ωB97M-V": 11.65, "PBE0-D3(BJ)": 11.73, "r²SCAN-D4": 11.8, "B2GP-PLYP-D3(BJ)": 11.72, "CCSD(T)": 11.65}, {"member": "e⁻ + MnBr2 → MnBr⁺ + Br + 2 e⁻", "ωB97M-V": 11.61, "PBE0-D3(BJ)": 11.66, "r²SCAN-D4": 11.75, "B2GP-PLYP-D3(BJ)": 11.64, "CCSD(T)": 11.7}, {"member": "e⁻ + ReBr2 → ReBr⁺ + Br + 2 e⁻", "ωB97M-V": 11.65, "PBE0-D3(BJ)": 11.71, "r²SCAN-D4": 11.77, "B2GP-PLYP-D3(BJ)": 11.71, "CCSD(T)": 11.66}, {"member": "e⁻ + FeBr2 → FeBr⁺ + Br + 2 e⁻", "ωB97M-V": 11.83, "PBE0-D3(BJ)": 11.88, "r²SCAN-D4": 11.98, "B2GP-PLYP-D3(BJ)": 11.89, "CCSD(T)": 11.96}, {"member": "e⁻ + RuBr2 → RuBr⁺ + Br + 2 e⁻", "ωB97M-V": 11.33, "PBE0-D3(BJ)": 11.44, "r²SCAN-D4": 11.57, "B2GP-PLYP-D3(BJ)": 11.39, "CCSD(T)": 11.45}, {"member": "e⁻ + OsBr2 → OsBr⁺ + Br + 2 e⁻", "note": "The spin–orbit shift, which is only rough for a transition metal's ions, is 0.32 eV for this value.", "ωB97M-V": 12.03, "PBE0-D3(BJ)": 11.9, "r²SCAN-D4": 11.87, "B2GP-PLYP-D3(BJ)": 11.98, "CCSD(T)": 11.98}, {"member": "e⁻ + CoBr2 → CoBr⁺ + Br + 2 e⁻", "note": "In r²SCAN-D4, CoBr⁺ slid away from the electronic state that it started in.", "ωB97M-V": 12.09, "PBE0-D3(BJ)": 12.1, "r²SCAN-D4": 12.23, "B2GP-PLYP-D3(BJ)": 12.13, "CCSD(T)": 12.23}, {"member": "e⁻ + RhBr2 → RhBr⁺ + Br + 2 e⁻", "note": "The spin–orbit shift, which is only rough for a transition metal's ions, is 0.31 eV for this value.", "ωB97M-V": 11.16, "PBE0-D3(BJ)": 11.32, "r²SCAN-D4": 11.49, "B2GP-PLYP-D3(BJ)": 11.16, "CCSD(T)": 11.29}, {"member": "e⁻ + IrBr2 → IrBr⁺ + Br + 2 e⁻", "ωB97M-V": 12.17, "PBE0-D3(BJ)": 12.29, "r²SCAN-D4": 12.46, "B2GP-PLYP-D3(BJ)": 12.23, "CCSD(T)": 12.22}, {"member": "e⁻ + NiBr2 → NiBr⁺ + Br + 2 e⁻", "note": "The methods disagree on the spin of NiBr⁺: the singlet is lower in B2GP-PLYP-D3(BJ), by up to 0.05 eV. The relaxed NiBr⁺ is taken as the triplet in every method.", "ωB97M-V": 12.02, "PBE0-D3(BJ)": 12.11, "r²SCAN-D4": 12.26, "B2GP-PLYP-D3(BJ)": 12.19, "CCSD(T)": 12.26}, {"member": "e⁻ + PdBr2 → PdBr⁺ + Br + 2 e⁻", "note": "ωB97M-V is 0.38 eV from CCSD(T) for this value, so the main value is unsure. The spin–orbit shift, which is only rough for a transition metal's ions, is 0.31 eV for this value.", "ωB97M-V": 10.83, "PBE0-D3(BJ)": 11.07, "r²SCAN-D4": 11.32, "B2GP-PLYP-D3(BJ)": 11.28, "CCSD(T)": 11.21}, {"member": "e⁻ + PtBr2 → PtBr⁺ + Br + 2 e⁻", "ωB97M-V": 12.09, "PBE0-D3(BJ)": 12.44, "r²SCAN-D4": 12.8, "B2GP-PLYP-D3(BJ)": 12.37, "CCSD(T)": 12.4}, {"member": "e⁻ + CuBr2 → CuBr⁺ + Br + 2 e⁻", "ωB97M-V": 11.45, "PBE0-D3(BJ)": 11.79, "r²SCAN-D4": 12.19, "B2GP-PLYP-D3(BJ)": 10.85, "CCSD(T)": 11.54}, {"member": "e⁻ + AuBr2 → AuBr⁺ + Br + 2 e⁻", "ωB97M-V": 11.6, "PBE0-D3(BJ)": 12.08, "r²SCAN-D4": 12.46, "B2GP-PLYP-D3(BJ)": 12.0, "CCSD(T)": 11.86}, {"member": "e⁻ + ZnBr2 → ZnBr⁺ + Br + 2 e⁻", "ωB97M-V": 12.42, "PBE0-D3(BJ)": 12.51, "r²SCAN-D4": 12.71, "B2GP-PLYP-D3(BJ)": 12.44, "CCSD(T)": 12.54}, {"member": "e⁻ + CdBr2 → CdBr⁺ + Br + 2 e⁻", "ωB97M-V": 11.77, "PBE0-D3(BJ)": 11.85, "r²SCAN-D4": 11.98, "B2GP-PLYP-D3(BJ)": 11.81, "CCSD(T)": 11.84}, {"member": "e⁻ + BBr2 → BBr⁺ + Br + 2 e⁻", "ωB97M-V": 12.31, "PBE0-D3(BJ)": 12.55, "r²SCAN-D4": 12.53, "B2GP-PLYP-D3(BJ)": 12.34, "CCSD(T)": 12.34}, {"member": "e⁻ + AlBr2 → AlBr⁺ + Br + 2 e⁻", "ωB97M-V": 11.23, "PBE0-D3(BJ)": 11.44, "r²SCAN-D4": 11.52, "B2GP-PLYP-D3(BJ)": 11.31, "CCSD(T)": 11.36}, {"member": "e⁻ + GaBr2 → GaBr⁺ + Br + 2 e⁻", "ωB97M-V": 11.02, "PBE0-D3(BJ)": 11.18, "r²SCAN-D4": 11.34, "B2GP-PLYP-D3(BJ)": 11.1, "CCSD(T)": 11.1}, {"member": "e⁻ + InBr2 → InBr⁺ + Br + 2 e⁻", "ωB97M-V": 10.6, "PBE0-D3(BJ)": 10.68, "r²SCAN-D4": 10.82, "B2GP-PLYP-D3(BJ)": 10.62, "CCSD(T)": 10.61}, {"member": "e⁻ + CBr2 → CBr⁺ + Br + 2 e⁻", "note": "It's within the check.", "ωB97M-V": 11.32, "PBE0-D3(BJ)": 11.67, "r²SCAN-D4": 11.71, "B2GP-PLYP-D3(BJ)": 11.34, "CCSD(T)": 11.27}, {"member": "e⁻ + SiBr2 → SiBr⁺ + Br + 2 e⁻", "ωB97M-V": 10.8, "PBE0-D3(BJ)": 11.08, "r²SCAN-D4": 11.15, "B2GP-PLYP-D3(BJ)": 10.88, "CCSD(T)": 10.89}, {"member": "e⁻ + GeBr2 → GeBr⁺ + Br + 2 e⁻", "ωB97M-V": 10.59, "PBE0-D3(BJ)": 10.8, "r²SCAN-D4": 10.91, "B2GP-PLYP-D3(BJ)": 10.69, "CCSD(T)": 10.67}, {"member": "e⁻ + SnBr2 → SnBr⁺ + Br + 2 e⁻", "ωB97M-V": 10.34, "PBE0-D3(BJ)": 10.48, "r²SCAN-D4": 10.58, "B2GP-PLYP-D3(BJ)": 10.41, "CCSD(T)": 10.39}, {"member": "e⁻ + PbBr2 → PbBr⁺ + Br + 2 e⁻", "ωB97M-V": 10.12, "PBE0-D3(BJ)": 10.25, "r²SCAN-D4": 10.35, "B2GP-PLYP-D3(BJ)": 10.2, "CCSD(T)": 10.16}, {"member": "e⁻ + NBr2 → NBr⁺ + Br + 2 e⁻", "note": "In the reference determinant of B2GP-PLYP-D3(BJ), NBr⁺ is a mixture of spins (⟨S²⟩ is 1.01, against 0.75 for a pure doublet), which makes B2GP-PLYP-D3(BJ) less sure.", "ωB97M-V": 11.96, "PBE0-D3(BJ)": 12.23, "r²SCAN-D4": 12.26, "B2GP-PLYP-D3(BJ)": 12.12, "CCSD(T)": 11.87}, {"member": "e⁻ + PBr2 → PBr⁺ + Br + 2 e⁻", "ωB97M-V": 11.52, "PBE0-D3(BJ)": 11.81, "r²SCAN-D4": 11.86, "B2GP-PLYP-D3(BJ)": 11.57, "CCSD(T)": 11.54}, {"member": "e⁻ + AsBr2 → AsBr⁺ + Br + 2 e⁻", "ωB97M-V": 11.21, "PBE0-D3(BJ)": 11.45, "r²SCAN-D4": 11.53, "B2GP-PLYP-D3(BJ)": 11.26, "CCSD(T)": 11.23}, {"member": "e⁻ + SbBr2 → SbBr⁺ + Br + 2 e⁻", "ωB97M-V": 10.8, "PBE0-D3(BJ)": 10.98, "r²SCAN-D4": 11.05, "B2GP-PLYP-D3(BJ)": 10.83, "CCSD(T)": 10.8}, {"member": "e⁻ + BiBr2 → BiBr⁺ + Br + 2 e⁻", "ωB97M-V": 10.23, "PBE0-D3(BJ)": 10.38, "r²SCAN-D4": 10.46, "B2GP-PLYP-D3(BJ)": 10.26, "CCSD(T)": 10.18}, {"member": "e⁻ + SBr2 → SBr⁺ + Br + 2 e⁻", "ωB97M-V": 11.4, "PBE0-D3(BJ)": 11.41, "r²SCAN-D4": 11.33, "B2GP-PLYP-D3(BJ)": 11.28, "CCSD(T)": 11.39}, {"member": "e⁻ + SeBr2 → SeBr⁺ + Br + 2 e⁻", "ωB97M-V": 11.02, "PBE0-D3(BJ)": 11.11, "r²SCAN-D4": 11.07, "B2GP-PLYP-D3(BJ)": 11.0, "CCSD(T)": 11.06}, {"member": "e⁻ + TeBr2 → TeBr⁺ + Br + 2 e⁻", "ωB97M-V": 10.65, "PBE0-D3(BJ)": 10.74, "r²SCAN-D4": 10.69, "B2GP-PLYP-D3(BJ)": 10.64, "CCSD(T)": 10.67}], "agreement": {"margin": 0.05, "all methods": {"on_each_member's_sign": {"agree": 48, "disagree": 0}, "on_each_pair's_order": {"agree": 945, "disagree": 87, "too_close_to_tell": 96}}, "PBE0-D3(BJ) against ωB97M-V": {"on_each_member's_sign": {"agree": 48, "disagree": 0}, "on_each_pair's_order": {"agree": 1023, "disagree": 19, "too_close_to_tell": 86}, "mean_difference": 0.141, "mean_absolute_difference_as_percent_of_the_mean_size": 1.3, "mean_absolute_difference_in_changes_between_members_as_percent_of_their_mean_size": 15.8}, "r²SCAN-D4 against ωB97M-V": {"on_each_member's_sign": {"agree": 48, "disagree": 0}, "on_each_pair's_order": {"agree": 1002, "disagree": 44, "too_close_to_tell": 82}, "mean_difference": 0.242, "mean_absolute_difference_as_percent_of_the_mean_size": 2.2, "mean_absolute_difference_in_changes_between_members_as_percent_of_their_mean_size": 24.3}, "B2GP-PLYP-D3(BJ) against ωB97M-V": {"on_each_member's_sign": {"agree": 48, "disagree": 0}, "on_each_pair's_order": {"agree": 1019, "disagree": 31, "too_close_to_tell": 78}, "mean_difference": 0.0671, "mean_absolute_difference_as_percent_of_the_mean_size": 0.9, "mean_absolute_difference_in_changes_between_members_as_percent_of_their_mean_size": 16.9}, "CCSD(T) against ωB97M-V": {"on_each_member's_sign": {"agree": 48, "disagree": 0}, "on_each_pair's_order": {"agree": 1030, "disagree": 15, "too_close_to_tell": 83}, "mean_difference": 0.0944, "mean_absolute_difference_as_percent_of_the_mean_size": 0.9, "mean_absolute_difference_in_changes_between_members_as_percent_of_their_mean_size": 14.5}}}, {"quantity": "the threshold at 0 K of dissociative attachment, with the electron on what remains, in eV", "methods_and_checks": ["A threshold is the least energy that an electron has to bring for the parts at rest, with no barrier or resonance calculated, and a negative one means that the step gives out energy. Single points in PySCF, in a triple-zeta basis with diffuse functions (quadruple zeta for CCSD(T)), on ωB97X-D3(BJ) structures, with a shared spin–orbit shift and, unless the value is vertical, zero-point energy. A member may never have been made. Each ion has the lowest form that any start reached. Other isomers weren't searched for, and may lie lower. Thresholds of attachment aren't checked against measurements."], "members": [{"member": "e⁻ + BeBr2 → BeBr⁻ + Br", "ωB97M-V": 3.52, "PBE0-D3(BJ)": 3.58, "r²SCAN-D4": 3.7, "B2GP-PLYP-D3(BJ)": 3.58, "CCSD(T)": 3.5}, {"member": "e⁻ + MgBr2 → MgBr⁻ + Br", "ωB97M-V": 2.39, "PBE0-D3(BJ)": 2.42, "r²SCAN-D4": 2.62, "B2GP-PLYP-D3(BJ)": 2.48, "CCSD(T)": 2.42}, {"member": "e⁻ + CaBr2 → CaBr⁻ + Br", "ωB97M-V": 3.07, "PBE0-D3(BJ)": 3.09, "r²SCAN-D4": 3.35, "B2GP-PLYP-D3(BJ)": 3.02, "CCSD(T)": 3.02}, {"member": "e⁻ + SrBr2 → SrBr⁻ + Br", "ωB97M-V": 3.09, "PBE0-D3(BJ)": 3.09, "r²SCAN-D4": 3.33, "B2GP-PLYP-D3(BJ)": 3.05, "CCSD(T)": 2.99}, {"member": "e⁻ + YBr2 → YBr⁻ + Br", "ωB97M-V": 3.56, "PBE0-D3(BJ)": 3.65, "r²SCAN-D4": 3.67, "B2GP-PLYP-D3(BJ)": 3.8, "CCSD(T)": 3.51}, {"member": "e⁻ + LaBr2 → LaBr⁻ + Br", "note": "In the reference determinant of B2GP-PLYP-D3(BJ), LaBr⁻ is a mixture of spins (⟨S²⟩ is 1.09, against 0.75 for a pure doublet), which makes B2GP-PLYP-D3(BJ) less sure.", "ωB97M-V": 3.52, "PBE0-D3(BJ)": 3.6, "r²SCAN-D4": 3.66, "B2GP-PLYP-D3(BJ)": 3.74, "CCSD(T)": 3.35}, {"member": "e⁻ + LuBr2 → LuBr⁻ + Br", "ωB97M-V": 3.4, "PBE0-D3(BJ)": 3.44, "r²SCAN-D4": 3.63, "B2GP-PLYP-D3(BJ)": 3.47, "CCSD(T)": 3.27}, {"member": "e⁻ + TiBr2 → TiBr⁻ + Br", "ωB97M-V": 3.07, "PBE0-D3(BJ)": 3.28, "r²SCAN-D4": 3.43, "B2GP-PLYP-D3(BJ)": 3.24, "CCSD(T)": 3.14}, {"member": "e⁻ + ZrBr2 → ZrBr⁻ + Br", "note": "In the reference determinant of B2GP-PLYP-D3(BJ), ZrBr⁻ is a mixture of spins (⟨S²⟩ is 2.22, against 2.00 for a pure triplet), which makes B2GP-PLYP-D3(BJ) less sure.", "ωB97M-V": 3.43, "PBE0-D3(BJ)": 3.63, "r²SCAN-D4": 3.71, "B2GP-PLYP-D3(BJ)": 3.68, "CCSD(T)": 3.43}, {"member": "e⁻ + HfBr2 → HfBr⁻ + Br", "note": "In ωB97M-V, HfBr2 is a mixture of spins (⟨S²⟩ is 0.19, against 0.00 for a pure singlet), and no energy is corrected for that.", "ωB97M-V": 3.98, "PBE0-D3(BJ)": 3.92, "r²SCAN-D4": 3.99, "B2GP-PLYP-D3(BJ)": 4.06, "CCSD(T)": 3.91}, {"member": "e⁻ + VBr2 → VBr⁻ + Br", "note": "The methods disagree on the spin of VBr⁻: the sextet is lower in PBE0-D3(BJ) and r²SCAN-D4, by up to 0.15 eV. The relaxed VBr⁻ is taken as the quartet in every method.", "ωB97M-V": 2.77, "PBE0-D3(BJ)": 3.05, "r²SCAN-D4": 3.21, "B2GP-PLYP-D3(BJ)": 2.96, "CCSD(T)": 2.96}, {"member": "e⁻ + NbBr2 → NbBr⁻ + Br", "note": "The quartet of NbBr⁻ lies too close to its sextet to be sure of its spin.", "ωB97M-V": 3.12, "PBE0-D3(BJ)": 3.08, "r²SCAN-D4": 3.09, "B2GP-PLYP-D3(BJ)": 3.4, "CCSD(T)": 3.26}, {"member": "e⁻ + TaBr2 → TaBr⁻ + Br", "note": "The spin–orbit shift, which is only rough for a transition metal's ions, is 0.49 eV for this value. The doublet of TaBr2 lies too close to its quartet to be sure of its spin.", "ωB97M-V": 2.91, "PBE0-D3(BJ)": 3.29, "r²SCAN-D4": 3.44, "B2GP-PLYP-D3(BJ)": 3.24, "CCSD(T)": 3.06}, {"member": "e⁻ + CrBr2 → CrBr⁻ + Br", "note": "The quintet of CrBr⁻ lies too close to its septet to be sure of its spin.", "ωB97M-V": 1.94, "PBE0-D3(BJ)": 1.9, "r²SCAN-D4": 1.94, "B2GP-PLYP-D3(BJ)": 1.96, "CCSD(T)": 2.04}, {"member": "e⁻ + MoBr2 → MoBr⁻ + Br", "ωB97M-V": 1.98, "PBE0-D3(BJ)": 2.02, "r²SCAN-D4": 2.06, "B2GP-PLYP-D3(BJ)": 2.16, "CCSD(T)": 1.92}, {"member": "e⁻ + WBr2 → WBr⁻ + Br", "note": "The methods disagree on the spin of WBr⁻: the septet is lower in r²SCAN-D4, by up to 0.07 eV. The relaxed WBr⁻ is taken as the quintet in every method. The spin–orbit shift, which is only rough for a transition metal's ions, is 0.35 eV for this value.", "ωB97M-V": 2.11, "PBE0-D3(BJ)": 2.48, "r²SCAN-D4": 2.61, "B2GP-PLYP-D3(BJ)": 2.41, "CCSD(T)": 2.13}, {"member": "e⁻ + MnBr2 → MnBr⁻ + Br", "ωB97M-V": 2.33, "PBE0-D3(BJ)": 2.63, "r²SCAN-D4": 2.77, "B2GP-PLYP-D3(BJ)": 2.46, "CCSD(T)": 2.41}, {"member": "e⁻ + ReBr2 → ReBr⁻ + Br", "ωB97M-V": 1.97, "PBE0-D3(BJ)": 2.43, "r²SCAN-D4": 2.55, "B2GP-PLYP-D3(BJ)": 2.23, "CCSD(T)": 2.04}, {"member": "e⁻ + FeBr2 → FeBr⁻ + Br", "ωB97M-V": 2.3, "PBE0-D3(BJ)": 2.47, "r²SCAN-D4": 2.42, "B2GP-PLYP-D3(BJ)": 2.47, "CCSD(T)": 2.36}, {"member": "e⁻ + RuBr2 → RuBr⁻ + Br", "ωB97M-V": 1.82, "PBE0-D3(BJ)": 2.03, "r²SCAN-D4": 2.09, "B2GP-PLYP-D3(BJ)": 1.89, "CCSD(T)": 1.82}, {"member": "e⁻ + OsBr2 → OsBr⁻ + Br", "note": "The spin–orbit shift, which is only rough for a transition metal's ions, is 0.32 eV for this value.", "ωB97M-V": 1.78, "PBE0-D3(BJ)": 1.78, "r²SCAN-D4": 1.59, "B2GP-PLYP-D3(BJ)": 1.74, "CCSD(T)": 1.59}, {"member": "e⁻ + CoBr2 → CoBr⁻ + Br", "note": "The methods disagree on the spin of CoBr⁻: the doublet is lower in B2GP-PLYP-D3(BJ), by up to 0.02 eV. The relaxed CoBr⁻ is taken as the quartet in every method.", "ωB97M-V": 2.07, "PBE0-D3(BJ)": 2.17, "r²SCAN-D4": 2.16, "B2GP-PLYP-D3(BJ)": 2.28, "CCSD(T)": 2.19}, {"member": "e⁻ + RhBr2 → RhBr⁻ + Br", "note": "In the reference determinant of CCSD(T), RhBr⁻ is a mixture of spins (⟨S²⟩ is 1.49, against 0.75 for a pure doublet), which makes CCSD(T) less sure.", "ωB97M-V": 0.79, "PBE0-D3(BJ)": 1.12, "r²SCAN-D4": 1.27, "B2GP-PLYP-D3(BJ)": 0.75, "CCSD(T)": 0.93}, {"member": "e⁻ + IrBr2 → IrBr⁻ + Br", "note": "The doublet of IrBr⁻ lies too close to its quartet to be sure of its spin.", "ωB97M-V": 1.44, "PBE0-D3(BJ)": 1.57, "r²SCAN-D4": 1.65, "B2GP-PLYP-D3(BJ)": 1.45, "CCSD(T)": 1.36}, {"member": "e⁻ + NiBr2 → NiBr⁻ + Br", "note": "The methods disagree on the spin of NiBr⁻: the singlet is lower in B2GP-PLYP-D3(BJ), by up to 0.55 eV. The relaxed NiBr⁻ is taken as the triplet in every method. In B2GP-PLYP-D3(BJ), NiBr⁻ slid away from the electronic state that it started in.", "ωB97M-V": 1.66, "PBE0-D3(BJ)": 1.84, "r²SCAN-D4": 2.06, "B2GP-PLYP-D3(BJ)": 2.01, "CCSD(T)": 1.85}, {"member": "e⁻ + PdBr2 → PdBr⁻ + Br", "ωB97M-V": -0.5, "PBE0-D3(BJ)": -0.18, "r²SCAN-D4": 0.07, "B2GP-PLYP-D3(BJ)": -0.29, "CCSD(T)": -0.3}, {"member": "e⁻ + PtBr2 → PtBr⁻ + Br", "ωB97M-V": 0.72, "PBE0-D3(BJ)": 1.03, "r²SCAN-D4": 1.34, "B2GP-PLYP-D3(BJ)": 0.69, "CCSD(T)": 0.67}, {"member": "e⁻ + CuBr2 → CuBr⁻ + Br", "note": "The double hybrid lies 0.71 eV outside the other functionals' range for this value. Either side may be wrong, as where one determinant describes a species badly.", "ωB97M-V": 0.66, "PBE0-D3(BJ)": 0.91, "r²SCAN-D4": 1.21, "B2GP-PLYP-D3(BJ)": -0.05, "CCSD(T)": 0.61}, {"member": "e⁻ + AuBr2 → AuBr⁻ + Br", "ωB97M-V": -0.09, "PBE0-D3(BJ)": 0.23, "r²SCAN-D4": 0.42, "B2GP-PLYP-D3(BJ)": 0.08, "CCSD(T)": -0.11}, {"member": "e⁻ + ZnBr2 → ZnBr⁻ + Br", "ωB97M-V": 1.54, "PBE0-D3(BJ)": 1.65, "r²SCAN-D4": 1.71, "B2GP-PLYP-D3(BJ)": 1.59, "CCSD(T)": 1.67}, {"member": "e⁻ + CdBr2 → CdBr⁻ + Br", "ωB97M-V": 1.07, "PBE0-D3(BJ)": 1.1, "r²SCAN-D4": 1.12, "B2GP-PLYP-D3(BJ)": 0.97, "CCSD(T)": 0.95}, {"member": "e⁻ + BBr2 → BBr⁻ + Br", "ωB97M-V": 2.49, "PBE0-D3(BJ)": 2.73, "r²SCAN-D4": 2.79, "B2GP-PLYP-D3(BJ)": 2.65, "CCSD(T)": 2.45}, {"member": "e⁻ + AlBr2 → AlBr⁻ + Br", "ωB97M-V": 2.0, "PBE0-D3(BJ)": 2.1, "r²SCAN-D4": 2.27, "B2GP-PLYP-D3(BJ)": 2.14, "CCSD(T)": 2.02}, {"member": "e⁻ + GaBr2 → GaBr⁻ + Br", "ωB97M-V": 1.14, "PBE0-D3(BJ)": 1.28, "r²SCAN-D4": 1.36, "B2GP-PLYP-D3(BJ)": 1.28, "CCSD(T)": 1.16}, {"member": "e⁻ + InBr2 → InBr⁻ + Br", "ωB97M-V": 0.85, "PBE0-D3(BJ)": 0.94, "r²SCAN-D4": 1.02, "B2GP-PLYP-D3(BJ)": 0.89, "CCSD(T)": 0.81}, {"member": "e⁻ + CBr2 → CBr⁻ + Br", "ωB97M-V": 1.18, "PBE0-D3(BJ)": 1.2, "r²SCAN-D4": 1.15, "B2GP-PLYP-D3(BJ)": 1.16, "CCSD(T)": 1.19}, {"member": "e⁻ + SiBr2 → SiBr⁻ + Br", "ωB97M-V": 2.46, "PBE0-D3(BJ)": 2.27, "r²SCAN-D4": 2.25, "B2GP-PLYP-D3(BJ)": 2.36, "CCSD(T)": 2.27}, {"member": "e⁻ + GeBr2 → GeBr⁻ + Br", "ωB97M-V": 2.02, "PBE0-D3(BJ)": 2.06, "r²SCAN-D4": 2.04, "B2GP-PLYP-D3(BJ)": 2.11, "CCSD(T)": 1.97}, {"member": "e⁻ + SnBr2 → SnBr⁻ + Br", "ωB97M-V": 1.87, "PBE0-D3(BJ)": 1.93, "r²SCAN-D4": 1.92, "B2GP-PLYP-D3(BJ)": 2.0, "CCSD(T)": 1.86}, {"member": "e⁻ + PbBr2 → PbBr⁻ + Br", "ωB97M-V": 1.53, "PBE0-D3(BJ)": 1.63, "r²SCAN-D4": 1.62, "B2GP-PLYP-D3(BJ)": 1.68, "CCSD(T)": 1.54}, {"member": "e⁻ + NBr2 → NBr⁻ (as loosely held pieces) + Br", "note": "NBr⁻ has 1 stretched or broken N–Br bond (2.95 Å). Without the long bond, its pieces are N (Hirshfeld charge -0.15) and Br (Hirshfeld charge -0.85). So this value isn't comparable with an intact ion's.", "ωB97M-V": 0.24, "PBE0-D3(BJ)": 0.53, "r²SCAN-D4": 0.49, "B2GP-PLYP-D3(BJ)": 0.23, "CCSD(T)": 0.2}, {"member": "e⁻ + PBr2 → PBr⁻ + Br", "ωB97M-V": 1.36, "PBE0-D3(BJ)": 1.55, "r²SCAN-D4": 1.6, "B2GP-PLYP-D3(BJ)": 1.43, "CCSD(T)": 1.3}, {"member": "e⁻ + AsBr2 → AsBr⁻ + Br", "ωB97M-V": 1.12, "PBE0-D3(BJ)": 1.34, "r²SCAN-D4": 1.4, "B2GP-PLYP-D3(BJ)": 1.25, "CCSD(T)": 1.1}, {"member": "e⁻ + SbBr2 → SbBr⁻ + Br", "ωB97M-V": 0.97, "PBE0-D3(BJ)": 1.18, "r²SCAN-D4": 1.24, "B2GP-PLYP-D3(BJ)": 1.13, "CCSD(T)": 0.99}, {"member": "e⁻ + BiBr2 → BiBr⁻ + Br", "ωB97M-V": 0.4, "PBE0-D3(BJ)": 0.64, "r²SCAN-D4": 0.71, "B2GP-PLYP-D3(BJ)": 0.59, "CCSD(T)": 0.43}, {"member": "e⁻ + SBr2 → SBr⁻ + Br", "ωB97M-V": -0.5, "PBE0-D3(BJ)": -0.3, "r²SCAN-D4": -0.28, "B2GP-PLYP-D3(BJ)": -0.46, "CCSD(T)": -0.52}, {"member": "e⁻ + SeBr2 → SeBr⁻ + Br", "ωB97M-V": -0.52, "PBE0-D3(BJ)": -0.3, "r²SCAN-D4": -0.29, "B2GP-PLYP-D3(BJ)": -0.44, "CCSD(T)": -0.52}, {"member": "e⁻ + TeBr2 → TeBr⁻ + Br", "ωB97M-V": -0.39, "PBE0-D3(BJ)": -0.18, "r²SCAN-D4": -0.16, "B2GP-PLYP-D3(BJ)": -0.27, "CCSD(T)": -0.36}], "agreement": {"margin": 0.05, "all methods": {"on_each_member's_sign": {"agree": 45, "disagree": 2, "too_close_to_tell": 1}, "on_each_pair's_order": {"agree": 1025, "disagree": 52, "too_close_to_tell": 51}}, "PBE0-D3(BJ) against ωB97M-V": {"on_each_member's_sign": {"agree": 47, "disagree": 1}, "on_each_pair's_order": {"agree": 1060, "disagree": 17, "too_close_to_tell": 51}, "mean_difference": 0.151, "mean_absolute_difference_as_percent_of_the_mean_size": 8.8, "mean_absolute_difference_in_changes_between_members_as_percent_of_their_mean_size": 11.2}, "r²SCAN-D4 against ωB97M-V": {"on_each_member's_sign": {"agree": 46, "disagree": 2}, "on_each_pair's_order": {"agree": 1038, "disagree": 35, "too_close_to_tell": 55}, "mean_difference": 0.237, "mean_absolute_difference_as_percent_of_the_mean_size": 13.7, "mean_absolute_difference_in_changes_between_members_as_percent_of_their_mean_size": 16.1}, "B2GP-PLYP-D3(BJ) against ωB97M-V": {"on_each_member's_sign": {"agree": 46, "disagree": 1, "too_close_to_tell": 1}, "on_each_pair's_order": {"agree": 1072, "disagree": 13, "too_close_to_tell": 43}, "mean_difference": 0.096, "mean_absolute_difference_as_percent_of_the_mean_size": 7.7, "mean_absolute_difference_in_changes_between_members_as_percent_of_their_mean_size": 11.6}, "CCSD(T) against ωB97M-V": {"on_each_member's_sign": {"agree": 48, "disagree": 0}, "on_each_pair's_order": {"agree": 1075, "disagree": 10, "too_close_to_tell": 43}, "mean_difference": 0.00417, "mean_absolute_difference_as_percent_of_the_mean_size": 3.9, "mean_absolute_difference_in_changes_between_members_as_percent_of_their_mean_size": 7.8}}}]}